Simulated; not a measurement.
{"formula": "BaSrMgAsP", "space_group": "Cmc2_1", "property": "spontaneous polarisation and its reversal", "method": {"name": "r²SCAN+rVV10, by the Berry phase along a path from a relaxed non-polar structure, at 0 K", "program": "The DFT code, with our own scripts for that structure, the path, the branch and the barrier", "known_error": "In our tests on 22 ferroelectric phases, the polarisation at 0 K was typically 28% from the one measured at finite temperature and usually too high, by half or more in all five with barriers under 5 meV per atom. At worst it was 6.6 times the measured one in SrBi₂Ta₂O₉ and 3.5 times in Sn₂P₂S₆, or 1.9 and 2.3 times other published values, which we took up only after seeing those misses. No measurement tests the barrier or the field."}, "notes": ["The polarisation is the change from the reference, a non-polar structure halfway to the reversed crystal, on the one branch that the Berry phase follows over 7 points of a path from there to the crystal, which are interpolated and not relaxed. It is the charge that this route carries, and one that moves other atoms, or turns whole molecules, can give another size or the opposite sign.", "The reference was relaxed with its symmetry held, and is given with its own axes, origin and order of sites.", "The shifts of the crystal's sites run from the reference to the crystal, and are measured from the mean of the As atoms.", "The reference is the top of the path. Another route could be easier.", "The ideal field comes from the path's steepest slope of the energy against the polarisation, with the whole crystal turning over at once. Real crystals switch at far lower fields, by moving the walls between domains, if they don't break down first.", "The search went on to far references, which take a large shear, or a shift of over 1.2 Å for some atom or 0.56 Å as a root mean square.", "The remaining notes are on the crystal's structure and ground state.", "The gap in r²SCAN+rVV10 is typically 20 to 30% too narrow, by our tests."], "values": {"spontaneous_polarisation_μC_per_cm2": 9.8, "switching_barrier_upper_bound_meV_per_atom": 80.2, "polar_well_depth_upper_bound_meV_per_atom": 80.2, "ideal_switching_field_upper_bound_MV_per_cm": 80.9, "its_components_along_the_axes_μC_per_cm2": {"c": 9.8}, "quanta_between_branches_μC_per_cm2": {"c": 41.8}, "shifts_along_the_polarisation_Å": {"Ba": -0.26, "Sr": 0.35, "Mg": 1.09, "As": 0.0, "P": 0.48}, "reference_band_gap_eV": 0.36, "reference_energy_above_the_crystal_meV_per_atom": 80.2, "reference_structure": {"space_group": "Cmcm", "cell": {"a": 4.581, "b": 17.456, "c": 7.272}, "sites": [["Ba", "4c", 0, 0.1991, 0.25], ["Sr", "4a", 0, 0, 0], ["Mg", "4c", 0, 0.4036, 0.25], ["As", "4c", 0, 0.5602, 0.25], ["P", "4c", 0, 0.8398, 0.25]]}}, "structure": {"cell": {"a": 4.463, "b": 17.176, "c": 7.645}, "sites": [["Ba", "4a", 0, 0.2064, 0], ["Sr", "4a", 0, 0.0351, 0.3307], ["Mg", "4a", 0, 0.4073, 0.1768], ["As", "4a", 0, 0.442, 0.5344], ["P", "4a", 0, 0.1624, 0.5974]], "relaxed_in": "r²SCAN+rVV10", "starting_structure": "a calculated one from the Open Quantum Materials Database"}, "ground_state": {"method": "r²SCAN+rVV10", "program": "dft", "energy_above_hull_meV_per_atom": 0, "magnetic_order": "none"}, "notes_on_the_results": {"notes": ["The path has a gap at every point that was calculated.", "A far one, in space group C2/c, lies 492 meV per atom above the crystal. It gives no polarisation, since it has no gap, or one under 0.15 eV, in r²SCAN+rVV10 (whose gaps are usually too narrow)."]}, "run_times": {"this_property": ["r²SCAN+rVV10 relaxation (10 atoms, 45 k-points, 7 steps): 28 s on 4 vCPUs (Intel Xeon).", "r²SCAN+rVV10 relaxation, 3 runs (10 atoms): from 7 s (80 k-points, 2 steps) to 17 s (45 k-points, 9 steps) on 16 vCPUs (AMD EPYC), summing to 37 s.", "r²SCAN+rVV10 single point (10 atoms, 160 k-points): 18 s on 4 vCPUs (AMD EPYC).", "r²SCAN+rVV10 single point (10 atoms, 270 k-points): 30 s on 16 vCPUs (Intel Xeon).", "r²SCAN+rVV10 single point with band energies (10 atoms, 120 k-points, bands at 102 k-points): 12 s on 16 vCPUs (AMD EPYC).", "r²SCAN+rVV10 single point with band energies (10 atoms, 120 k-points, bands at 17 k-points): 18 s on 4 vCPUs (AMD EPYC).", "r²SCAN+rVV10 single point with Berry-phase polarisation, 7 runs (10 atoms, 245 k-points): 31 to 66 s each on 16 vCPUs, summing to 4.8 min.", "Together these used 1.7 vCPU-hours."]}}